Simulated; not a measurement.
{"reaction": "[MoF₅(H₂O)]²⁻ + F⁻ ⇌ [MoF₆]³⁻ + H₂O", "what": "Binding of F⁻, to give Mo(III) with 6 × fluoride, at a net charge of −3", "ligand": {"name": "fluoride", "as_a_neutral_molecule": "HF", "SMILES_without_its_movable_protons,_and_with_its_donors_numbered": "[F-:1]"}, "about": "An equilibrium in water at 25 °C and infinite dilution, of the sort that decides what wet etches, cleans and polishes dissolve and keep in solution. A complex here has one central atom, and is given in its lowest form found, with whatever number of bound waters that has. Ions and ligands are crossed to fill series, so many of these species would really precipitate, polymerise or react further, or form too slowly to be seen, and none of that is considered.", "series": ["Binding of F⁻, to give M(III) with 6 × fluoride, at a net charge of −3", "Binding of L, with a charge of −1, to give Mo(III) with 6 × L, at a net charge of −3", "Binding of F⁻, to give Mo(III) with n × fluoride, at a net charge of +3 − n"], "method": {"solvent": "There are two models of the water, both inside a continuum. The fuller one gives each solute 12 explicit outer waters, beyond any that are bound to its centre. The other has no outer waters. The continuum has no hydrogen bonds, and hydrates small or highly charged ions too weakly, so without outer waters a reaction that neutralises charge is often too favourable by many powers of ten.", "structures": "The learned potential OrbMol-v2, with a cheap continuum and corrections from DFT, searched the number of bound waters, the donors, the protons' places, the shape and the conformation. The lowest forms were then relaxed in B3LYP-D4 by PySCF, in C-PCM water with SMD's radii, with def2-SVP on H to F, def2-TZVP on heavier atoms (less the main groups' f functions), and diffuse functions on N, chalcogens and halogens. They were ranked by their free energy in ωB97M-V, the main method, less 8 kJ/mol for each bound water, which is our estimate of its gain from outer waters. The lowest was given outer waters, as were any close second and any likely form with one or two more bound waters, which may last only among outer ones. The lowest of those was then taken, by that method and the potential's vibrations, or by DFT's own where those were in doubt. It's used in every method. The model with no outer waters uses the form from which that cluster was begun, which needn't be its own lowest. Except under its clusters, a species is described below as it is with no outer waters.", "outer_waters": "The learned potential searched about 250 arrangements of the outer waters on that form, and B3LYP-D4 relaxed the whole of the likeliest cluster in which the solute keeps its protons and ligands. Its vibrations are from one-sided differences of DFT's forces, less the potential's estimate of their anharmonic error. A solute X has the chemical potential of X(H₂O)₁₂, less that of (H₂O)₁₂ at a twelfth of the liquid's concentration. One minimum so stands for the liquid's many arrangements. Bound waters may come off as it relaxes, which leaves more than 12 outer ones, and those further ones are subtracted at water's own chemical potential. The solute's conformation isn't searched again among the waters, so it may keep an inner hydrogen bond that they would really open. A free ligand, or an ion with only water's ligands, usually has the mean of two or three independent searches. Any CCSD(T) value with outer waters is ωB97M-V's, plus what CCSD(T) changes in the reaction without them, in which each proton is for this counted as H₃O⁺ less H₂O. There is none if a species has another form among the waters.", "free_energies": "All methods share the terms for nuclear motion: a rigid rotor with B3LYP-D4's unscaled harmonic vibrations, from differences of its forces, with Grimme's free-rotor entropy for modes under about 100 cm⁻¹. Small imaginary wavenumbers, which waters' nearly free turns often give, count as real. The terms include the spin's multiplicity and the symmetry number, which for a complex and its clusters is that of its donors on the nearest ideal polyhedron, halved if it's chiral and its ligand isn't. A linear complex has the whole molecule's, if that is larger. Other forms, conformers and orbital degeneracy aren't counted. Solutes are at 1 mol/L, and water is the pure liquid.", "stand_ins": "So it searched again, with a closed-shell element standing in for the centre, for the forms and outer waters of [MoF₅(H₂O)]²⁻, and for the forms and outer waters of [MoF₆]³⁻. DFT relaxed both results with the real element, and the second was taken if it was clearly lower or a new form.", "energies": "Final energies are single points by PySCF, in the def2-TZVPD basis with density fitting, in SMD's continuum of water at 25 °C, with SMD18's radii for Br and I and at least 2 Å for each metal. Elements past Kr have def2's scalar-relativistic core potentials, and there is no other relativity, no spin–orbit coupling and no counterpoise correction. The second continuum is C-PCM, with 1.2 times the van der Waals radii (1.32 Å for H, and at least 2.4 Å for metals) and no surface tensions. The values in a vacuum are on the same structures. There most ions with two or more negative charges don't bind their last electrons, which only the basis holds in. Open shells are unrestricted. Several fillings of the centre's open shell were tried where its levels lie close.", "water": "With outer waters, a water molecule's chemical potential is the step from (H₂O)₁₂ to (H₂O)₁₃, by the means of about 16 searches of each. Without them, it's that of one molecule in the continuum, at 55.34 mol/L.", "properties": "Charges, spins and Wiberg's bond orders are of ωB97M-V's orbitals in SMD, in intrinsic atomic orbitals that are built on the free atoms' Hartree–Fock orbitals. The frontier levels are that calculation's too, where the lowest empty one is often a diffuse state, and the dipole is about the centre of mass.", "tests": "Of 464 species that were searched again with twice the starts, 13 came out over 14 kJ/mol lower with outer waters, which is 2.5 powers of ten in a constant, and 13 as much higher. The largest fall was 25 kJ/mol. Of 925 searches of outer waters on ions that had several, 1 ended over 25 kJ/mol above their middle one, or the lower of two. Such a stray is left out, but wouldn't be noticed in a complex with a ligand, which nearly always has only one. In 189 reactions with no outer waters, ωB97M-V/def2-QZVPPD was 2.9 kJ/mol from the main method on average (4.2% of their free energies' mean size). In 189 reactions with no outer waters, ωB97M-V by Psi4 was 0.9 kJ/mol from the main method on average (1.3% of their free energies' mean size).", "runs": "The runs below include those on rival forms, whose warnings needn't apply to the forms that are used."}, "results": [{"model": "with 12 outer waters", "equation": "[MoF₅(H₂O)]²⁻ + F⁻ ⇌ [MoF₆]³⁻ + H₂O", "known_error": "Against 553 binding constants that were measured, or follow from measured constants, ωB97M-V's values with 12 outer waters were 2.5 powers of ten off on average (50% of their mean size), with a mean error of +1.8. The other methods' average misses were: PBE0-D3(BJ) 3.3, r²SCAN-D4 2.9, CCSD(T) 2.5 (on 131). Between like-charged cases that differ only in the ion or the ligand, the 2741 changes were off by 67% of their measured mean size, and 92% of the 1754 of a power of ten or more had the right sign. Within one oxidation state, the 2708 changes were off by 67% of their measured mean size, and 92% of the 1736 of a power of ten or more had the right sign. The check of ωB97M-V, whose marks were 2 powers of ten, 50% and 85%, was missed. For the 270 with a ligand that we class, like this one, as binding by one donor, the mean error was +0.3, with a standard deviation of 1.9. For the 44 with this ligand, the mean error was +0.1, with a standard deviation of 1.5. Too few have this case's charges or this ion to give an error for those.", "scatter": "Independent searches of one solute's outer waters scatter by about 6 kJ/mol, which here is a standard deviation of about 1.5 in the value.", "log₁₀ K of binding": {"ωB97M-V": -0.7, "PBE0-D3(BJ)": -1.9, "r²SCAN-D4": -1.3}, "agreement": "The 3 methods agree in sign, and span 1.2. They share the structures and the model of the water, whose errors aren't in that spread."}, {"model": "with no outer waters", "equation": "[MoF₅(H₂O)]²⁻ + F⁻ ⇌ [MoF₆]³⁻ + H₂O", "known_error": "Against 553 binding constants that were measured, or follow from measured constants, ωB97M-V's values with no outer waters were 9.3 powers of ten off on average (185% of their mean size), with a mean error of +9.3. The other methods' average misses were: PBE0-D3(BJ) 10.0, r²SCAN-D4 10.1, LC-ωPBE-D3(BJ) 10.4, CCSD(T) 9.1 (on 188). Between like-charged cases that differ only in the ion or the ligand, the 2741 changes were off by 121% of their measured mean size, and 93% of the 1754 of a power of ten or more had the right sign. Within one oxidation state, the 2708 changes were off by 120% of their measured mean size, and 93% of the 1736 of a power of ten or more had the right sign. The check of ωB97M-V, whose marks were 2 powers of ten, 50% and 85%, was missed. For the 270 with a ligand that we class, like this one, as binding by one donor, the mean error was +6.9, with a standard deviation of 5.1. For the 44 with this ligand, the mean error was +14.4, with a standard deviation of 3.7. Too few have this case's charges or this ion to give an error for those.", "log₁₀ K of binding": {"ωB97M-V": 8.2, "PBE0-D3(BJ)": 7.7, "r²SCAN-D4": 8.7, "LC-ωPBE-D3(BJ)": 7.5}, "agreement": "The 4 methods agree in sign, and span 1.2, or 15% of ωB97M-V's value. They share the structures and the model of the water, whose errors aren't in that spread.", "in_another_continuum": {"ωB97M-V in C-PCM": 7.5}}], "free_energy's_parts_kJ_per_mol": {"ωB97M-V energy in a vacuum": 533.8, "ωB97M-V SMD solvation": -583.2, "B3LYP-D4 nuclear motion, with spin and symmetry": 2.8, "total with no outer waters": -46.5, "ωB97M-V change to the model with outer waters": 50.8, "total with 12 outer waters": 4.2}, "species": [{"species": "[MoF₅(H₂O)]²⁻", "spin": "quartet", "spins_tried": ["quartet"], "ωB97M-V_⟨S²⟩": 3.757, "coordination_number": 6, "shape": "octahedral", "opposite_each_other": ["F and F", "F and F", "F and H₂O"], "bonds_to_the_centre": [{"donor": "F", "B3LYP-D4_lengths_Å": [2.039, 2.066, 2.067, 2.067, 2.068], "ωB97M-V_bond_orders": [0.46, 0.42, 0.42, 0.42, 0.41]}, {"donor": "H₂O", "B3LYP-D4_lengths_Å": [2.247], "ωB97M-V_bond_orders": [0.26]}], "ωB97M-V_charges_e": {"Mo": 1.55, "F, on average": -0.74, "H₂O": 0.15}, "ωB97M-V_spin_on_the_centre": 2.76, "most_positive_proton": {"on": "O", "ωB97M-V_charge_e": 0.434, "B3LYP-D4_bond_length_Å": 0.972}, "ωB97M-V_levels_eV": {"highest filled": -6.711, "lowest empty": 0.902}, "ωB97M-V_dipole_D": 10.11, "ωB97M-V_SMD_solvation_energy_kJ_per_mol": -949.3, "B3LYP-D4_zero_point_energy_kJ_per_mol": 85.0, "symmetry_number": 4, "searched": {"relaxations by the learned potential": 352, "constitutions ranked by DFT": 8, "forms that DFT began to relax": 13}, "its_clusters_with_outer_waters": [{"hydrogen_bonds_given_to_the_outer_waters": 2, "hydrogen_bonds_taken_from_them": 7, "ωB97M-V_charge_on_them_e": -0.32, "B3LYP-D4_bonds_to_the_centre_Å": {"F": [2.047, 2.056, 2.057, 2.085, 2.097], "H₂O": [2.162]}, "ωB97M-V_chemical_potential_less_that_with_no_outer_waters_kJ_per_mol": -60.4}]}, {"species": "F⁻", "spin": "singlet", "ωB97M-V_most_negative_donor's_charge_e": -1.0, "ωB97M-V_levels_eV": {"highest filled": -10.196, "lowest empty": 3.901}, "ωB97M-V_dipole_D": 0.0, "ωB97M-V_SMD_solvation_energy_kJ_per_mol": -358.7, "B3LYP-D4_zero_point_energy_kJ_per_mol": 0.0, "symmetry_number": 1, "its_clusters_with_outer_waters": [{"hydrogen_bonds_given_to_the_outer_waters": 0, "hydrogen_bonds_taken_from_them": 5, "ωB97M-V_charge_on_them_e": -0.36, "ωB97M-V_chemical_potential_less_that_with_no_outer_waters_kJ_per_mol": -73.5}, {"hydrogen_bonds_given_to_the_outer_waters": 0, "hydrogen_bonds_taken_from_them": 4, "ωB97M-V_charge_on_them_e": -0.35, "ωB97M-V_chemical_potential_less_that_with_no_outer_waters_kJ_per_mol": -68.4}, {"hydrogen_bonds_given_to_the_outer_waters": 0, "hydrogen_bonds_taken_from_them": 4, "ωB97M-V_charge_on_them_e": -0.33, "ωB97M-V_chemical_potential_less_that_with_no_outer_waters_kJ_per_mol": -70.5}]}, {"species": "[MoF₆]³⁻", "spin": "quartet", "spins_tried": ["quartet"], "ωB97M-V_⟨S²⟩": 3.757, "coordination_number": 6, "shape": "octahedral", "bonds_to_the_centre": [{"donor": "F", "B3LYP-D4_lengths_Å": [2.082, 2.082, 2.083, 2.083, 2.083, 2.083], "ωB97M-V_bond_orders": [0.4, 0.4, 0.4, 0.4, 0.4, 0.4]}], "ωB97M-V_charges_e": {"Mo": 1.55, "F, on average": -0.76}, "ωB97M-V_spin_on_the_centre": 2.75, "ωB97M-V_levels_eV": {"highest filled": -6.415, "lowest empty": 1.127}, "ωB97M-V_dipole_D": 0.0, "ωB97M-V_SMD_solvation_energy_kJ_per_mol": -1860.3, "B3LYP-D4_zero_point_energy_kJ_per_mol": 24.1, "B3LYP-D4_symmetric_stretch_of_the_bonds_to_the_centre_cm⁻¹": 466, "symmetry_number": 24, "searched": {"relaxations by the learned potential": 352, "constitutions ranked by DFT": 3, "forms that DFT began to relax": 4}, "B3LYP-D4_harmonic_wavenumbers_cm⁻¹": "153 156 158 159 162 166 205 208 209 387 389 401 401 403 466", "B3LYP-D4_atoms_Å": "Mo 0.000 0.000 0.000; F -0.776 1.326 1.407; F -0.948 1.060 -1.522; F 0.948 -1.060 1.522; F -1.682 -1.209 0.211; F 1.682 1.208 -0.211; F 0.777 -1.326 -1.407", "its_clusters_with_outer_waters": [{"hydrogen_bonds_given_to_the_outer_waters": 0, "hydrogen_bonds_taken_from_them": 10, "ωB97M-V_charge_on_them_e": -0.69, "B3LYP-D4_bonds_to_the_centre_Å": {"F": [2.059, 2.062, 2.08, 2.083, 2.086, 2.088]}, "ωB97M-V_chemical_potential_less_that_with_no_outer_waters_kJ_per_mol": -89.5}], "the_first_cluster's_B3LYP-D4_atoms_Å": "Mo 0.000 0.000 0.000; F -1.481 1.122 0.942; F -0.610 0.732 -1.858; F 0.650 -0.708 1.824; F -1.329 -1.601 -0.142; F 1.264 1.613 0.199; F 1.452 -1.137 -0.962; O 1.580 -0.885 -4.723; H 1.771 -0.684 -5.651; H 1.692 -0.023 -4.243; O -1.644 -3.034 -2.373; H -1.513 -2.320 -3.042; H -1.609 -2.542 -1.519; O 2.500 -4.202 -4.259; H 1.984 -3.958 -3.449; H 2.804 -5.106 -4.091; O -1.130 -0.846 -3.980; H -1.004 -0.250 -3.206; H -0.220 -0.945 -4.341; O 1.069 -3.561 -2.021; H 0.103 -3.506 -2.209; H 1.269 -2.679 -1.629; O 1.603 1.431 -3.302; H 0.802 1.243 -2.763; H 2.330 1.513 -2.642; O 3.465 1.730 -1.234; H 3.846 0.859 -0.986; H 2.664 1.777 -0.653; O 3.212 -0.433 2.379; H 3.447 -1.140 2.997; H 2.241 -0.552 2.209; O -2.658 -2.303 2.098; H -2.177 -2.091 1.267; H -2.637 -1.456 2.593; O -2.488 0.283 3.247; H -2.082 0.629 2.415; H -1.780 0.330 3.907; O 4.016 -0.867 -0.274; H 3.880 -0.722 0.690; H 3.100 -1.045 -0.591; O -1.113 3.684 1.616; H -1.922 3.924 2.092; H -1.248 2.743 1.357"}], "run_times": ["a search by a learned potential (OrbMol-v2, with a cheap continuum), with single points and forces by B3LYP-D4 in C-PCM water in PySCF, 2 runs (10 to 12 atoms): 76 to 124 s each on 8 vCPUs (AMD EPYC).", "relaxation of the likeliest forms by B3LYP-D4 in C-PCM water, in PySCF, 4 runs (7 to 12 atoms): 45 to 605 s each on 8 vCPUs (AMD EPYC, Intel Xeon).", "a search by a learned potential (OrbMol-v2, with a cheap continuum and a closed-shell stand-in for the centre), with single points and forces by B3LYP-D4 in C-PCM water in PySCF, 2 runs (7 to 9 atoms): 46 to 160 s each on 8 vCPUs (Intel Xeon).", "a search by a learned potential (OrbMol-v2, with a cheap continuum), with single points by B3LYP-D4 in C-PCM water in PySCF (3 atoms): 18 s on 8 vCPUs (AMD EPYC).", "relaxation of the likeliest forms by B3LYP-D4 in C-PCM water, in PySCF (3 atoms): 17 s on 4 vCPUs (AMD EPYC).", "vibrations by B3LYP-D4 in C-PCM water, in PySCF, 3 runs (3 to 9 atoms): 5 to 253 s each on 4 vCPUs (AMD EPYC).", "def2-TZVPD single points in PySCF, in four functionals in SMD water, and in ωB97M-V also in C-PCM and a vacuum, 5 runs (1 to 9 atoms): 8 to 241 s each on 4 vCPUs (AMD EPYC, Intel Xeon).", "a search of outer waters by a learned potential (OrbMol-v2, with a cheap continuum), 5 runs (37 to 45 atoms): 409 to 746 s each on 32 vCPUs (AMD EPYC, Intel Xeon).", "relaxation with outer waters by B3LYP-D4 in C-PCM water, in PySCF, 7 runs (37 to 45 atoms): 219 to 2,443 s each on 16 vCPUs (AMD EPYC, Intel Xeon).", "a search of outer waters by a learned potential (OrbMol-v2, with a cheap continuum), with a closed-shell stand-in for the centre, 2 runs (43 to 45 atoms): 891 to 927 s each on 32 vCPUs (AMD EPYC).", "vibrations with outer waters by B3LYP-D4 in C-PCM water, in PySCF, 7 runs (37 to 45 atoms): 590 to 1,409 s each on 32 vCPUs (AMD EPYC, Intel Xeon).", "def2-TZVPD single points in PySCF, in three functionals in SMD water, 2 runs (43 to 45 atoms): 825 to 994 s each on 16 vCPUs (AMD EPYC, Intel Xeon).", "single point by B3LYP-D4 in C-PCM water, in PySCF (1 atoms): 10 s on 4 vCPUs (AMD EPYC).", "def2-TZVPD single points in PySCF, in three functionals in SMD water, 3 runs (37 atoms): 510 to 528 s each on 8 vCPUs (AMD EPYC)."]}